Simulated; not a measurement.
{"formula": "La2Ti3O9", "space_group": "P2_1", "property": "Bader charges", "method": {"name": "r²SCAN, with Bader's analysis of the density", "program": "our DFT code", "known_error": "In our tests on over 100 crystals, our DFT code's and VASP's mean charges of an element differed by 0.01 e in the median, and by about 0.3 e at most, in perchlorates, where our DFT code's match a calculation with all the electrons."}, "notes": ["Sites are numbered by element in the order of the structure's list, and are given only where an element's atoms differ by 0.05 e or more.", "A Bader charge is not an oxidation state: in a salt it's usually smaller, and in an alloy it also counts how the atoms share the space.", "Our own script averages the atoms' charges, and gives any maximum of the density on a bond between two like atoms of a non-metal or metalloid to those atoms.", "The remaining notes are on the crystal's structure and ground state.", "In a wide-gap oxide of Ti, V, Nb, Ta, Mo or W, the gap in r²SCAN is typically 0 to 15% below the measured edge of absorption, by our tests."], "caution": "The crystal's structure or ground state is in some doubt; see the notes after the results.", "structure": {"cell": {"a": 8.482, "b": 5.816, "c": 8.754, "beta": 113.81}, "sites": [["La", "2a", 0.2022, 0, 0.0852], ["La", "2a", 0.1789, 0.5115, 0.7419], ["Ti", "2a", 0.0988, 0.4643, 0.3055], ["Ti", "2a", 0.4737, 0.9357, 0.8146], ["Ti", "2a", 0.4956, 0.7334, 0.4771], ["O", "2a", 0.0048, 0.2453, 0.1458], ["O", "2a", 0.0085, 0.724, 0.1933], ["O", "2a", 0.0263, 0.3773, 0.458], ["O", "2a", 0.3126, 0.3708, 0.0311], ["O", "2a", 0.3275, 0.8671, 0.908], ["O", "2a", 0.3466, 0.9755, 0.3924], ["O", "2a", 0.3423, 0.4632, 0.3785], ["O", "2a", 0.4073, 0.7038, 0.6655], ["O", "2a", 0.4345, 0.2205, 0.7035]], "relaxed_in": "r²SCAN", "starting_structure": "a calculated one from the Alexandria database"}, "values": {"mean_charges_e": {"La": 2.24, "Ti": 2.25, "O": -1.25}, "charges_of_unlike_sites_e": {"Ti1": 2.2, "Ti2": 2.21, "Ti3": 2.33, "O1": -1.27, "O2": -1.26, "O3": -1.2, "O4": -1.27, "O5": -1.25, "O6": -1.21, "O7": -1.28, "O8": -1.23, "O9": -1.24}, "mean_basin_volumes_Å3": {"La": 19.0, "Ti": 7.8, "O": 15.1}}, "ground_state": {"method": "r²SCAN", "program": "our DFT code", "energy_above_hull_meV_per_atom": 90, "magnetic_order": "none"}, "notes_on_the_results": {"notes": ["The remaining notes are on the crystal's structure and ground state.", "The crystal's relaxation moved far from the starting structure.", "Another structure of this formula, one from the Materials Project in space group C2, lies 60 meV per atom below the crystal."]}, "run_times": {"this_property": ["Our DFT code, r²SCAN single point with Bader charges (28 atoms, 96 k-points): 28 s on 16 vCPUs (AMD EPYC)."]}}